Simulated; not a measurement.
{"step": "Ti(N(CH3)2)2Cl2* → Ti(N(CH3)2)2Cl* + Cl*", "covered_by": "Al*, 24 in the cell, or 17.1 a nm²", "face": "Al₃Ti(110)", "about": "Part of a network of reactions for the thermal atomic layer deposition of Al3Ti on itself. The slab was cut from the crystal at rev-vdW-DF2's lattice (a = 3.833, c = 8.610 Å), and is 8.1 Å thick, with its lowest 57% of atoms held and Al outermost. In rev-vdW-DF2 it had the lowest surface energy of 23 endings of 9 low-index faces that aren't polar, each in its smallest cell, at chemical potentials midway between those of the film's equilibria with its two neighbouring solids. In rev-vdW-DF2's tests of this slab with Cl, CO and an adatom, a finer k-mesh than the energies' moved an energy of adsorption by up to 0.03 eV (1.9%), a wider cell (where the site was the same) by 0.007 eV (0.5%), and more held layers by 0.07 eV (4.5%), where the percentages are of those energies' mean size.", "method": "Plane-wave PAW DFT in our DFT code. rev-vdW-DF2 made the structures and vibrations, from starts that learned potentials proposed, and r²SCAN+rVV10, optB88-vdW and RPBE are single points on those structures. optB88-vdW is close kin to rev-vdW-DF2, so their agreement shows little. RPBE has no dispersion, so it binds large fragments too weakly, to the slab and to each other. A star marks what is adsorbed. Energies are electronic, with no zero-point energy unless they say so. PET-MAD ran with D3 dispersion. The slab is Al66Ti18, with its lowest 48 atoms held, in a cell of 1.40 nm² by 32.5 Å, with a dipole correction. Its k-mesh is 2×2 shifted for structures and 3×3 shifted for energies, which are extrapolated from a Gaussian smearing of 0.2 eV. Each energy had a search for lower electronic states. rev-vdW-DF2's also tested for a magnet, and the other methods have spin only where it found one. In a bond or a structure the slab's atoms are marked (s) and the layer's (l), and z is from the slab's highest atom under the layer alone. Atoms count as bonded within 1.22 times the sum of their covalent radii plus 0.1 Å, and hollows of different stacking aren't told apart. Wavenumbers are with the slab held still, so by the reduced mass the stretch of a bond to one of its atoms is too low, by up to about half where that atom is much the lighter. The layer is held still too, so the stretch of a heavy atom's bond to one of its light atoms can be several times too low. The layer serves as the surface. Its atoms stay near their places in the lowest arrangement found in which all touch the slab, and none of the slab's moves by over about 1.8 Å. Each energy is taken against that layer alone. Whatever the equation names is added to the whole layer. Whether such a layer would form, or last at a process's temperature, isn't tested here. Each reactant and product is at its lowest found, in a cell of its own with the whole layer. But Ti(N(CH3)2)2Cl2* was sought by landing the free molecule, so a lower form may lie behind a barrier. A path may pass through such a form, and the values still count from the given one.", "the_layer_alone_in_rev-vdW-DF2": {"copies_by_their_bonds": {"Al to 1 Al": 12, "Al to 5 Al": 6, "Al to 4 Al and 1 Ti": 6}, "contacts_of_bonding_length_between_copies": {"Al–Al": 72}}, "search": "The learned potential PET-MAD began 18 scans and 40 guesses with the bonds half made, and refined the lowest. DFT tried 3 of its lowest paths, and a lower one may exist. Moves between sites are taken to be faster than the step.", "known_errors": ["Against 15 barriers of small molecules on Ru, Rh, Ir and NiAl, derived from measurements (three are those of functionals that match molecular beams, one of them RPBE), the mean absolute error was 0.41 eV (46% of the mean size) in rev-vdW-DF2, 0.50 (55%) in r²SCAN+rVV10, 0.35 (39%) in optB88-vdW and 0.16 (18%) in RPBE. On average rev-vdW-DF2 put the 7 from the gas 0.56 eV (77%) too low, the 5 splittings on the surface 0.29 eV (31%) too low and the 3 recombinations 0.28 eV (22%) too high. In rev-vdW-DF2, 29 differences between them of over 0.2 eV (0.87 on average) were 58% off, and 86% had the right sign. So rev-vdW-DF2 missed our pass mark (0.2 eV and 25%, with differences under 50% off and 85% right in sign). RPBE met it. Trends between faces are barely tested. No measured case had a halogen, a precursor or a large ligand, or was on Mo or a silicide.", "In all 26 whole reactions that were checked against tabulated enthalpies (of metal halides, carbonyls and RuO₄), all four methods put the way from the gaseous precursor to the film too far uphill, by a mean 1.6 to 1.9 eV a molecule (47% to 57% of the mean size). Their spread doesn't show this error, and how it's shared among the steps is unknown.", "That check is of clean faces. Among spectators only two values were checked, water's binding among O on Ru and CO's barrier to burning among O on Rh (with 0.44 of a layer, against the measured 0.5), and the mean absolute error was 0.18 eV (20% of the mean size) in rev-vdW-DF2, 0.33 (37%) in r²SCAN+rVV10, 0.18 (21%) in optB88-vdW and 0.27 (30%) in RPBE. These are too few for a pass.", "A lower arrangement may exist. A fragment that is no step's reactant has seldom had such a start.", "Of 161 random states and tops on covered faces, a search twice as long from another seed found one lower by over 0.1 eV for 29 (18%), by 1.12 eV at most, and only a higher one for 25. It found one for 1 of the 2 that had none.", "In 14 random cases with no spin in the narrower cells, VASP's r²SCAN+rVV10 gave the saddles' heights over their two ends within 0.008 eV of this program's on average (1.0% of their mean size), and 0.04 eV at worst."], "outcome": "The top is a saddle that was converged on DFT's forces, with a negative curvature along its mode. DFT relaxations from its two sides gave the structures before and after it. Those could stop at 0.05 eV/Å, so either may be a shelf and no true minimum.", "top_above_the_reactants_eV": {"covered": {"r²SCAN+rVV10": 0.43, "optB88-vdW": 0.32, "RPBE": 0.16}, "clean": {"rev-vdW-DF2": 0.53, "r²SCAN+rVV10": 0.5, "optB88-vdW": 0.52, "RPBE": 0.4}}, "top_above_the_free_molecule_eV": {"covered": {"r²SCAN+rVV10": -0.36, "optB88-vdW": -0.65, "RPBE": 0.84, "signs": "differ, but only by RPBE's"}, "clean": {"rev-vdW-DF2": -1.65, "r²SCAN+rVV10": -1.81, "optB88-vdW": -1.71, "RPBE": 0.23}}, "rise_of_the_top_from_the_clean_face_eV": {"r²SCAN+rVV10": 1.45, "optB88-vdW": 1.07, "RPBE": 0.61, "signs": "agree"}, "rates": {"about": "By transition-state theory, at kT/h over the highest in free energy of the top and the two sides, with no tunnelling, diffusion or count of equivalent paths. Where two fragments meet, a constant is per site, and is to be multiplied by both coverages. The adsorbate's atoms vibrate harmonically on a rigid slab, with imaginary modes and those under 50 cm⁻¹ raised to that, which understates the entropy of what is loosely bound. They leave out the layer's own vibrations and the entropy of its arrangements. The products apart have no energy here, so no rise to them is counted.", "°C": [200, 300, 400], "forward": {"rev-vdW-DF2_zero_point_change_to_the_top_eV": -0.02, "rev-vdW-DF2_prefactor_over_the_top_at_300_°C_per_s": "1.8e+13", "log10_rate_constant_per_s": {"rev-vdW-DF2": [9.7, 10.3, 10.8], "r²SCAN+rVV10": [8.9, 9.7, 10.2], "optB88-vdW": [10.1, 10.7, 11.1], "RPBE": [11.7, 12.0, 12.2], "range": [2.8, 2.3, 2.0], "range_without_RPBE": [1.2, 1.0, 0.9]}}, "from_the_gas": {"about": "Of an ideal gas that is trapped at every collision, and then either leaves or takes this step, on 15 sites a nm².", "collisions_per_site_and_s_at_10_Pa": [5600.0, 5100.0, 4700.0], "log10_chance_per_collision": {"rev-vdW-DF2": [-0.7, -1.4, -1.8], "r²SCAN+rVV10": [-1.8, -2.3, -2.6], "optB88-vdW": [0.0, -0.2, -0.6], "RPBE": [-14.5, -12.8, -11.6], "range": [14.5, 12.6, 11.0], "range_without_RPBE": [1.8, 2.1, 2.0]}}}, "in_rev-vdW-DF2": {"apart": {"Ti(N(CH3)2)2Cl2*": "Ti to 2 Al; N to 1 Al; Cl to 1 Al"}, "along_the_path": {"before": {"eV_against_the_top_on_the_structures_mesh": -0.22, "parting_Ti1–Cl20_Å": 2.45, "bonded": "Ti to 2 Al; Cl to 1 Al (×2)"}, "top": {"eV_against_the_top_on_the_structures_mesh": 0.0, "parting_Ti1–Cl20_Å": 3.23, "bonded": "Ti to 2 Al; Cl to 1 Al"}, "after": {"eV_against_the_top_on_the_structures_mesh": -0.42, "parting_Ti1–Cl20_Å": 5.75, "bonded": "Ti to 2 Al; N to 1 Al; Cl to 1 Al"}}, "at_the_top": {"bonds_to_the_slab_Å": {"Ti1–Al(l)": [2.95, 3.1], "Cl20–Al(l)": [2.24]}, "own_bonds_Å": {"Ti1–N6": 1.9, "C2–N6": 1.46, "N6–C7": 1.46, "Ti1–N15": 1.87, "C11–N15": 1.44, "N15–C16": 1.45, "Ti1–Cl21": 2.27}, "bader_charge_e": -0.54, "bader_charges_e": {"Ti1": 1.71, "C2": 0.32, "N6": -1.12, "C7": 0.32, "C11": 0.36, "N15": -1.1, "C16": 0.31, "Cl20": -0.84, "Cl21": -0.63}, "work_function_eV": {"the_layer_alone": 4.32, "with_it": 3.83}, "wavenumbers_cm-1": "61i 21 34 37 45 55 62 68 83 99 108 117 128 145 177 205 210 227 243 254 300 316 327 336 370 553 591 923 936 1032 1040 1043 1046 1093 1094 1121 1153 1229 1243 1378 1383 1395 1401 1406 1410 1420 1425 1431 1434 1445 1451 2852 2858 2861 2885 2912 2918 2921 2922 2927 3010 3011 3040", "structure_Å": "Ti1 0.00 0.00 5.51; C2 2.05 2.15 5.76; H3 2.25 2.63 6.73; H4 1.25 2.69 5.25; H5 2.97 2.22 5.14; N6 1.69 0.75 5.95; C7 2.76 0.01 6.60; H8 3.65 -0.03 5.94; H9 3.05 0.52 7.54; H10 2.46 -1.02 6.83; C11 -0.23 -1.68 8.03; H12 0.63 -1.10 8.37; H13 0.06 -2.75 7.98; H14 -1.03 -1.58 8.80; N15 -0.70 -1.21 6.75; C16 -1.87 -1.90 6.24; H17 -2.16 -1.51 5.25; H18 -2.74 -1.76 6.91; H19 -1.68 -2.98 6.11; Cl20 1.55 -2.81 5.16; Cl21 -1.39 1.79 5.64; Al(l) 1.60 0.05 2.86; Al(l) -1.14 0.00 2.79; Al(l) 1.56 -3.84 3.17"}}, "notes": ["In RPBE the reactant lies above the free molecule at this structure, so barriers and rates from that state mean little there."], "doubts": ["Some of these results are doubtful; see the notes after them."], "notes_on_the_results": {"doubts": ["The clean face's top has a moment in r²SCAN+rVV10 that differs from rev-vdW-DF2's by over 2 μB, so that energy may include the slab's own magnetism."]}, "run_times": ["a search for a fragment's layers with the learned potential PET-MAD (114 atoms): 1,811 s on 16 vCPUs (AMD EPYC).", "anneals by molecular dynamics, and relaxations with a learned potential, and not DFT (108 atoms): 63 s on one shared H100.", "relaxations with a learned potential, and not DFT (108 atoms): 2 s on one shared H100.", "rev-vdW-DF2 relaxation of a slab in our DFT code, 4 runs (108 atoms): 74 to 128 s each on 16 vCPUs (AMD EPYC, Intel Xeon).", "rev-vdW-DF2 single point on a slab in our DFT code, with a search for lower electronic states, 4 runs (108 to 129 atoms): 112 to 1,174 s each on 16 vCPUs (AMD EPYC, Intel Xeon).", "a search for a fragment's poses with the learned potential PET-MAD (129 atoms): 1,129 s on 16 vCPUs (AMD EPYC).", "a search for a step's saddles with the learned potential PET-MAD (129 atoms): 2,895 s on 16 vCPUs (AMD EPYC).", "rev-vdW-DF2 search for a saddle and its ends in our DFT code, with the learned potential PET-MAD choosing the steps (129 atoms): 6,700 s on 16 vCPUs (Intel Xeon).", "r²SCAN+rVV10 single point on a slab in our DFT code, with a search for lower electronic states, 2 runs (108 to 129 atoms): 224 to 469 s each on 16 vCPUs (Intel Xeon).", "optB88-vdW single point on a slab in our DFT code, with a search for lower electronic states, 2 runs (108 to 129 atoms): 101 to 147 s each on 16 vCPUs (Intel Xeon).", "RPBE single point on a slab in our DFT code, with a search for lower electronic states, 2 runs (108 to 129 atoms): 57 to 96 s each on 16 vCPUs (Intel Xeon).", "rev-vdW-DF2 force constants of an adsorbate by finite differences in our DFT code, 4 runs (129 atoms): 778 to 1,485 s each on 16 vCPUs (Intel Xeon)."]}